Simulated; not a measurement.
{"formula": "PbAlCl5", "space_group": "C2/c", "property": "electric field gradients and quadrupole couplings", "method": {"name": "r²SCAN+rVV10", "program": "dft", "known_error": "In our tests on 74 crystals, 83 quadrupole couplings of various elements lay typically 10% from the measured ones, and within 25% four times in five, though small ones can be far off."}, "notes": ["The gradients are for atoms at rest. Vzz is the tensor's principal value of largest size. A coupling is the size of eQVzz/h, for the isotope's tabulated quadrupole moment Q (Stone, IAEA, INDC(NDS)-0833, 2021). A site's number counts its element's sites in the structure's order.", "Spin–orbit coupling is left out, which can move the gradients at and beside Pb. In our tests it moved some heavy elements' by next to nothing, and Bi's in Bi₂Se₃ by over half.", "We haven't compared a gradient at Pb with measurement, so the known error doesn't cover it.", "The remaining notes are on the crystal's structure and ground state.", "Without spin–orbit coupling, the gap in r²SCAN+rVV10 of a halide of Tl or Pb is typically about 10% too narrow.", "With spin–orbit coupling a gap in r²SCAN+rVV10 is usually too narrow, so it needn't be nearer the real one than the gap without."], "structure": {"cell": {"a": 10.351, "b": 9.38, "c": 10.408, "beta": 118.64}, "sites": [["Pb", "4a", 0, 0, 0], ["Al", "4e", 0, 0.4284, 0.25], ["Cl", "4e", 0, 0.9035, 0.25], ["Cl", "8f", 0.0331, 0.304, 0.437], ["Cl", "8f", 0.1869, 0.4332, 0.8167]], "relaxed_in": "r²SCAN+rVV10", "starting_structure": "a calculated one from the Alexandria database"}, "values": {"sites": {"Pb": {"Vzz_1e21_V_per_m2": -35.2, "asymmetry": 0.32}, "Al": {"Vzz_1e21_V_per_m2": -0.23, "asymmetry": 0.35, "isotope": "27Al", "quadrupole_coupling_size_MHz": 0.818, "highest_NQR_line_MHz": 0.24}, "Cl1": {"Vzz_1e21_V_per_m2": 9.36, "asymmetry": 0.25, "Vzz_axis": "along c", "isotope": "35Cl", "quadrupole_coupling_size_MHz": 18.5, "highest_NQR_line_MHz": 9.34}, "Cl2": {"Vzz_1e21_V_per_m2": 13.0, "asymmetry": 0.22, "Vzz_axis": "towards a neighbouring Al", "isotope": "35Cl", "quadrupole_coupling_size_MHz": 25.6, "highest_NQR_line_MHz": 12.9}, "Cl3": {"Vzz_1e21_V_per_m2": 12.7, "asymmetry": 0.38, "Vzz_axis": "towards a neighbouring Al", "isotope": "35Cl", "quadrupole_coupling_size_MHz": 25.0, "highest_NQR_line_MHz": 12.8}}}, "ground_state": {"method": "r²SCAN+rVV10", "program": "dft", "energy_above_hull_meV_per_atom": 89, "magnetic_order": "none"}, "notes_on_the_results": {"notes": ["By Löwdin's projections, Cl1's p orbital along the axis of Vzz holds 1.69 electrons, and the two across it 1.91 each on average; Cl2's p orbital along the axis of Vzz holds 1.67 electrons, and the two across it 1.90 each on average; Cl3's p orbital along the axis of Vzz holds 1.67 electrons, and the two across it 1.89 each on average. These counts move charge from anions to cations, so they compare only between sites with like neighbours, and to about 0.03 electron. In our tests such counts followed large changes of a gradient, but not always those of about 10%."]}, "run_times": {"this_property": ["r²SCAN+rVV10 single point with electric field gradients (14 atoms, 96 k-points): 12 s on 16 vCPUs (Intel Xeon).", "r²SCAN+rVV10 single point (14 atoms, 96 k-points): 9 s on 16 vCPUs (AMD EPYC).", "Together these used 5.6 vCPU-minutes."]}}